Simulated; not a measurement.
{"material": "amorphous SiO₂/largely crystalline HfO₂ with an oxide layer of 50% Sm and 50% V", "family": "dipole layers between amorphous silica and largely crystalline hafnia", "design": {"dopant": "Sm", "codopant": "V", "share": 50}, "added_cations_1e14_per_cm2": {"Sm": 3.63, "V": 3.63}, "method": "Learned potentials made this structure. NEP89 quenched the two films, and PET-MAD relaxed them, and then, with every mass set to 25 u, melted the middle of the stack at 5000 K, held it at 3200 K for 4.5 ps, cooled it to 1400 K in 9 ps and then to 100 K, and relaxed it. r²SCAN in our DFT code at 500 eV (PAW, Γ point, dipole correction) then relaxed it for up to 12 steps, towards 0.12 eV/Å. Atoms tagged 0 stayed where the potentials put them, and those tagged 2 moved as one body. The undoped stacks' and crystalline oxides' values were calculated beforehand in our DFT code, with the same PAW files. A threshold shift is the vacuum step of a blank, which is the same stack with a layer of HfO₂, less this stack's. The learned potential is poor for open 4f shells, so it melted Y in place of Sm, and only the DFT relaxation tells the two apart. There Sm is trivalent, with its 4f electrons held in the core, so their levels are left out of the gap.", "check_against_measurements": "This method missed its check: for six elements, differences between mean shifts were 0.32 V off, where 0.25 was allowed and predicting no change gives 0.44. That supports a large change's direction, and not its size. The other quantities are unchecked. No measured shift was compared for Sm. No measured shift was compared for V.", "limits": "There is no silicon channel, gate metal or fixed charge, and the layer was put at the interface by hand. The potentials have no explicit long-range electrostatics. PET-MAD's energies favour large dipoles more than r²SCAN's do, so it probably exaggerates differences between layers. The slab's free faces can set its gap. The melt's height is fixed by an assumed volume for each oxide, which the added thickness mostly repeats.", "note": "This is one small glass. Its step scatters from glass to glass by 0.6 to 1.2 V, depending on the layer, so only the mean of many is a prediction. A state's shares are as our DFT code divides it among the atoms, and another division would give other shares.", "caution": "Some of these results are doubtful; see the notes after them.", "zero_of_the_shifts": "The blank only adds HfO₂ to HfO₂, which should shift nothing, yet its vacuum step lies 0.26 ± 0.05 V from that of the stack with no layer, for an unknown cause. So the zero of these shifts is unsure by about that much, and those from the blank were mostly more negative than the measured ones. This layer's mean shift is negative from the blank and positive from the stack with no layer, so the calculation doesn't show which way it moves a threshold.", "threshold_shift_of_all_cells_V": {"mean": -0.241, "standard_error": 0.066, "cells": 127, "mean_from_the_stack_with_no_layer": 0.026}, "r2SCAN": {"vacuum_step_hafnia_less_silica_eV": -1.768, "slab_gap_eV": 1.165, "highest_filled_state_shares": {"O": 0.95, "Si": 0.03, "Hf": 0.0, "Sm": 0.02, "V": 0.0}, "lowest_empty_state_shares": {"O": 0.27, "Si": 0.0, "Hf": 0.03, "Sm": 0.0, "V": 0.7}, "threshold_shift_V": 1.034, "largest_force_left_eV_per_angstrom": 0.072, "dopants": {"Sm": {"effective_coordination_number": 4.86, "oxygen_bond_angstrom": 2.319, "share_of_its_oxygens_on_Si": 0.44, "share_of_its_oxygens_on_Hf": 0.39}, "V": {"effective_coordination_number": 3.63, "oxygen_bond_angstrom": 1.726, "share_of_its_oxygens_on_Si": 0.25, "share_of_its_oxygens_on_Hf": 0.5}}, "Si_O_Si_bridges": 43, "oxygens_on_one_Si": 10, "O_O_bonds": 0}, "structure_from_the_learned_potentials": {"cell_angstrom": [10.5, 10.5, 30.0], "elements": "O O Si O O O O O O O Si O O O Si Si O O Si Si O O Si Si O O Si O Si Si O Si Si Si Si Si O Si Si O Si O Si O O O O O Si O O O O O O Si O O O O O O O Si O O Si O O O O O O Hf Hf Hf O O O Hf O O O O O Hf O O O Hf Hf Hf O O O Hf O O O O O Hf O O O O O O O Hf O O O O Hf O Hf O O Hf Hf O O O Hf O O O O O Hf O Hf Hf Hf Hf O Hf O O O Hf O Hf O O O Sm O O O O O O O O O Sm V O V Sm O V O O Sm V", "tags": "101000101101001011110110100000111000111111111010111100001000001000010111221122212111221111121222212112122121221211111212211122222221111211122221111111111111111111111111", "positions_angstrom": [[8.203, 8.734, 10.238], [10.096, 2.97, 6.325], [1.272, 9.57, 11.603], [10.276, 7.886, 8.448], [8.275, 9.634, 7.805], [0.673, 5.413, 7.567], [8.543, 5.287, 10.304], [6.567, 9.819, 5.66], [1.332, 6.26, 9.985], [0.583, 0.208, 12.706], [7.968, 6.648, 6.674], [6.466, 8.784, 14.871], [10.433, 0.871, 7.87], [6.603, 4.826, 8.666], [7.668, 7.94, 14.166], [10.237, 1.318, 6.315], [7.022, 3.951, 14.512], [7.25, 0.34, 11.377], [7.271, 1.908, 11.716], [2.458, 5.635, 10.968], [8.426, 7.992, 5.818], [1.836, 5.42, 12.5], [7.338, 4.982, 13.326], [3.906, 7.888, 8.224], [3.762, 6.587, 11.282], [9.047, 0.356, 5.691], [1.273, 0.52, 8.701], [5.052, 3.951, 6.844], [8.095, 9.594, 6.192], [8.754, 8.41, 8.757], [6.65, 4.754, 11.808], [4.918, 7.626, 10.807], [3.127, 2.638, 9.975], [2.573, 0.771, 6.161], [4.541, 2.48, 7.295], [5.128, 10.182, 6.325], [0.405, 8.249, 11.872], [9.664, 3.344, 12.835], [7.325, 9.245, 11.511], [6.177, 6.769, 10.303], [6.917, 5.356, 10.252], [7.016, 6.522, 13.66], [4.287, 2.028, 12.763], [2.932, 4.229, 10.313], [1.632, 5.099, 15.218], [2.347, 10.496, 7.596], [5.822, 2.287, 12.276], [4.578, 6.407, 8.075], [9.064, 3.75, 10.191], [10.206, 3.427, 11.306], [9.082, 7.629, 14.864], [7.808, 2.715, 10.393], [7.896, 7.128, 8.243], [5.435, 1.147, 7.007], [3.135, 2.264, 6.499], [9.962, 4.317, 7.287], [5.712, 8.71, 11.771], [4.354, 2.448, 8.902], [2.32, 7.533, 7.985], [6.473, 6.124, 6.317], [8.878, 5.3, 6.564], [1.109, 0.936, 5.48], [4.234, 8.512, 9.656], [0.96, 6.769, 8.461], [9.624, 3.639, 8.734], [4.681, 8.892, 7.21], [5.628, 5.337, 7.468], [1.828, 1.962, 9.284], [3.78, 10.468, 5.401], [8.1, 8.771, 12.815], [3.432, 1.901, 11.375], [1.046, 10.096, 10.02], [5.731, 5.684, 22.588], [6.986, 2.182, 24.17], [0.726, 5.454, 17.04], [5.808, 5.86, 20.553], [8.454, 5.686, 22.775], [5.732, 2.183, 22.588], [5.694, 0.433, 24.544], [1.882, 9.055, 16.401], [5.692, 7.439, 24.544], [9.73, 9.135, 18.963], [6.182, 6.731, 17.038], [9.826, 3.968, 20.765], [0.439, 3.935, 24.536], [9.57, 7.434, 23.063], [2.148, 2.172, 18.972], [9.812, 7.402, 20.958], [1.917, 3.967, 20.842], [3.248, 0.433, 19.346], [8.512, 0.323, 18.987], [6.988, 9.181, 24.17], [7.712, 0.895, 17.304], [3.206, 2.185, 22.784], [5.734, 9.179, 22.586], [9.569, 3.934, 23.062], [0.44, 0.434, 24.537], [9.598, 2.12, 18.966], [8.456, 9.183, 22.776], [4.682, 3.984, 21.007], [7.484, 5.617, 19.397], [4.318, 7.437, 23.074], [7.091, 3.105, 20.165], [8.136, 7.432, 24.593], [2.881, 3.934, 24.596], [4.618, 7.442, 20.882], [5.693, 3.937, 24.545], [3.827, 9.151, 16.135], [8.133, 3.934, 24.588], [1.731, 9.183, 24.169], [4.686, 9.57, 18.808], [0.439, 7.434, 24.537], [4.534, 0.364, 21.017], [9.273, 0.767, 14.864], [8.737, 4.056, 18.849], [4.802, 5.204, 18.848], [0.573, 2.132, 20.455], [0.482, 5.678, 22.58], [9.672, 4.06, 16.972], [1.732, 5.682, 24.168], [6.988, 5.684, 24.169], [1.837, 0.37, 20.78], [1.892, 9.688, 18.483], [7.095, 7.549, 20.863], [9.569, 0.435, 23.064], [3.204, 9.187, 22.784], [2.88, 0.435, 24.599], [3.204, 5.686, 22.782], [0.479, 2.182, 22.582], [8.135, 0.433, 24.591], [4.32, 0.435, 23.075], [1.766, 7.428, 20.385], [8.508, 7.436, 19.449], [0.76, 9.146, 20.344], [5.799, 9.162, 20.436], [4.32, 3.937, 23.072], [4.629, 4.545, 16.311], [3.309, 3.802, 19.426], [1.948, 5.07, 18.538], [0.481, 9.18, 22.582], [8.452, 2.184, 22.775], [1.733, 2.184, 24.168], [2.878, 7.434, 24.597], [0.816, 5.721, 20.454], [4.732, 2.136, 19.237], [3.652, 3.4, 13.501], [0.885, 7.367, 16.851], [8.119, 2.621, 15.874], [3.916, 6.107, 14.067], [9.798, 0.452, 20.888], [6.92, 0.596, 20.334], [1.888, 8.366, 14.499], [9.947, 5.863, 18.825], [1.278, 0.359, 15.52], [4.196, 0.767, 13.718], [7.088, 3.862, 17.481], [2.81, 9.393, 11.983], [0.333, 7.162, 13.651], [0.28, 0.948, 14.257], [8.404, 2.287, 12.846], [5.893, 2.064, 20.584], [3.968, 9.151, 13.776], [9.059, 4.831, 13.203], [2.871, 4.912, 13.961], [7.232, 8.976, 18.807], [0.233, 2.767, 13.912], [5.858, 8.94, 16.935], [5.759, 5.095, 17.3]]}, "structure_after_r2SCAN": {"cell_angstrom": [10.5, 10.5, 30.0], "elements": "O O Si O O O O O O O Si O O O Si Si O O Si Si O O Si Si O O Si O Si Si O Si Si Si Si Si O Si Si O Si O Si O O O O O Si O O O O O O Si O O O O O O O Si O O Si O O O O O O Hf Hf Hf O O O Hf O O O O O Hf O O O Hf Hf Hf O O O Hf O O O O O Hf O O O O O O O Hf O O O O Hf O Hf O O Hf Hf O O O Hf O O O O O Hf O Hf Hf Hf Hf O Hf O O O Hf O Hf O O O Sm O O O O O O O O O Sm V O V Sm O V O O Sm V", "tags": "101000101101001011110110100000111000111111111010111100001000001000010111221122212111221111121222212112122121221211111212211122222221111211122221111111111111111111111111", "positions_angstrom": [[8.216, 8.736, 10.228], [10.096, 2.97, 6.325], [1.213, 9.589, 11.528], [10.276, 7.886, 8.448], [8.275, 9.634, 7.805], [0.673, 5.413, 7.567], [8.523, 5.252, 10.328], [6.567, 9.819, 5.66], [1.322, 6.269, 9.986], [0.589, 0.27, 12.62], [7.968, 6.648, 6.674], [6.276, 8.778, 14.601], [10.433, 0.871, 7.87], [6.603, 4.826, 8.666], [7.477, 7.811, 14.112], [10.237, 1.318, 6.315], [6.71, 3.892, 14.348], [7.348, 0.267, 11.52], [7.246, 1.851, 11.697], [2.467, 5.631, 10.934], [8.426, 7.992, 5.818], [1.846, 5.406, 12.454], [7.134, 4.926, 13.22], [3.906, 7.888, 8.224], [3.783, 6.578, 11.228], [9.047, 0.356, 5.691], [1.273, 0.52, 8.701], [5.052, 3.951, 6.844], [8.095, 9.594, 6.192], [8.754, 8.41, 8.757], [6.536, 4.689, 11.69], [4.94, 7.621, 10.771], [3.113, 2.651, 9.951], [2.573, 0.771, 6.161], [4.541, 2.48, 7.295], [5.128, 10.182, 6.325], [0.298, 8.303, 11.764], [9.557, 3.363, 12.846], [7.358, 9.169, 11.523], [6.221, 6.794, 10.284], [6.905, 5.357, 10.21], [6.769, 6.446, 13.565], [4.25, 2.095, 12.733], [2.936, 4.25, 10.238], [1.546, 5.146, 15.079], [2.347, 10.496, 7.596], [5.772, 2.222, 12.15], [4.578, 6.407, 8.075], [9.049, 3.716, 10.185], [10.157, 3.43, 11.35], [8.783, 7.463, 14.966], [7.838, 2.628, 10.385], [7.896, 7.128, 8.243], [5.435, 1.147, 7.007], [3.135, 2.264, 6.499], [9.962, 4.317, 7.287], [5.728, 8.711, 11.732], [4.354, 2.448, 8.902], [2.32, 7.533, 7.985], [6.473, 6.124, 6.317], [8.878, 5.3, 6.564], [1.109, 0.936, 5.48], [4.258, 8.524, 9.641], [0.96, 6.769, 8.461], [9.624, 3.639, 8.734], [4.681, 8.892, 7.21], [5.628, 5.337, 7.468], [1.816, 1.965, 9.274], [3.78, 10.468, 5.401], [8.134, 8.518, 12.768], [3.358, 1.949, 11.378], [0.965, 10.098, 9.972], [5.441, 5.725, 22.301], [6.696, 2.223, 23.882], [0.464, 5.503, 16.791], [5.512, 5.906, 20.265], [8.164, 5.727, 22.487], [5.442, 2.224, 22.3], [5.404, 0.474, 24.257], [1.718, 9.078, 16.221], [5.402, 7.48, 24.256], [9.459, 9.168, 18.691], [6.025, 6.812, 16.846], [9.551, 3.996, 20.469], [0.149, 3.976, 24.248], [9.28, 7.475, 22.775], [1.848, 2.219, 18.69], [9.521, 7.432, 20.675], [1.645, 3.996, 20.572], [2.962, 0.496, 19.1], [8.238, 0.336, 18.769], [6.698, 9.222, 23.882], [7.337, 0.746, 17.041], [2.916, 2.226, 22.496], [5.444, 9.22, 22.298], [9.278, 3.975, 22.774], [0.15, 0.475, 24.249], [9.282, 2.141, 18.65], [8.166, 9.224, 22.488], [4.405, 4.0, 20.716], [7.211, 5.625, 19.165], [4.028, 7.478, 22.786], [6.814, 3.126, 19.872], [7.845, 7.474, 24.305], [2.59, 3.976, 24.308], [4.321, 7.483, 20.596], [5.402, 3.978, 24.257], [3.645, 9.202, 15.992], [7.843, 3.975, 24.3], [1.441, 9.224, 23.882], [4.426, 9.662, 18.577], [0.148, 7.475, 24.249], [4.246, 0.44, 20.745], [9.204, 0.569, 14.698], [8.46, 4.104, 18.55], [4.534, 5.236, 18.547], [0.286, 2.182, 20.162], [0.192, 5.719, 22.292], [9.427, 4.089, 16.714], [1.442, 5.723, 23.881], [6.697, 5.725, 23.882], [1.542, 0.435, 20.524], [1.636, 9.691, 18.295], [6.798, 7.557, 20.593], [9.279, 0.476, 22.776], [2.914, 9.228, 22.496], [2.59, 0.476, 24.311], [2.914, 5.727, 22.495], [0.189, 2.223, 22.294], [7.845, 0.474, 24.304], [4.03, 0.476, 22.787], [1.481, 7.458, 20.141], [8.225, 7.449, 19.181], [0.491, 9.182, 20.067], [5.51, 9.198, 20.183], [4.03, 3.978, 22.785], [4.386, 4.733, 15.968], [3.026, 3.84, 19.142], [1.671, 5.12, 18.295], [0.191, 9.221, 22.294], [8.162, 2.224, 22.488], [1.443, 2.225, 23.88], [2.588, 7.476, 24.309], [0.538, 5.755, 20.175], [4.456, 2.182, 18.932], [3.722, 3.54, 13.417], [0.674, 7.397, 16.604], [7.939, 2.55, 15.604], [3.802, 6.353, 13.954], [9.504, 0.496, 20.599], [6.632, 0.647, 20.091], [1.667, 8.48, 14.325], [9.665, 5.909, 18.544], [1.204, 0.464, 15.474], [4.144, 0.862, 13.725], [6.82, 3.91, 17.21], [2.76, 9.401, 11.82], [0.091, 7.156, 13.547], [0.207, 0.938, 14.178], [8.305, 2.297, 12.883], [5.597, 2.125, 20.306], [3.908, 9.128, 13.654], [8.871, 4.813, 13.206], [2.906, 5.025, 13.944], [6.986, 9.039, 18.658], [0.051, 2.772, 13.982], [5.787, 9.273, 16.708], [5.531, 5.196, 17.015]]}, "notes_on_the_results": {"known_limit": "Where our DFT code holds a lanthanide's 4f shell in the core, it uses pslibrary's PAW files with an added f projector. That projector was set by agreement with VASP, so a repeat in VASP isn't wholly independent. "}, "run_times": ["melt and quench of 2 cells with the learned potential PET-MAD, 64 runs (168 atoms): 2,203 to 5,305 s each on 4 vCPUs (AMD EPYC, Intel Xeon).", "r²SCAN relaxation in our DFT code, 128 runs (168 atoms): 153 to 782 s each on 16 vCPUs (AMD EPYC, Intel Xeon).", "HSE06 single point in our DFT code, 4 runs (168 atoms): 536 to 917 s each on 16 vCPUs (AMD EPYC)."]}